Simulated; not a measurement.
{"formula": "Au7Al5", "space_group": "C2/m", "property": "electric field gradients and quadrupole couplings", "method": {"name": "r²SCAN", "program": "dft", "known_error": "These runs use's own PAW data, which differ from the ground state's."}, "notes": ["The gradients are for atoms at rest. Vzz is the tensor's principal value of largest size. A coupling is the size of eQVzz/h, for the isotope's tabulated quadrupole moment Q (Stone, IAEA, INDC(NDS)-0833, 2021). A site's number counts its element's sites in the structure's order.", "Spin–orbit coupling is left out, which can move the gradients at and beside Au. In our tests it moved some heavy elements' by next to nothing, and Bi's in Bi₂Se₃ by over half."], "caution": "Some of these results are doubtful; see the notes after them.", "values": {"sites": {"Au1": {"Vzz_1e21_V_per_m2": -36.3, "asymmetry": 0.14, "Vzz_axis": "at 28° to its shortest bond (to Al)", "isotope": "197Au", "quadrupole_coupling_size_MHz": 480, "highest_NQR_line_MHz": 241}, "Au2": {"Vzz_1e21_V_per_m2": -12.0, "asymmetry": 0.9, "Vzz_axis": "at 46° to its shortest bond (to Al)", "isotope": "197Au", "quadrupole_coupling_size_MHz": 158, "highest_NQR_line_MHz": 89.2}, "Au3": {"Vzz_1e21_V_per_m2": -8.97, "asymmetry": 0.95, "Vzz_axis": "along c (towards a neighbouring Au)", "isotope": "197Au", "quadrupole_coupling_size_MHz": 119, "highest_NQR_line_MHz": 67.6}, "Au4": {"Vzz_1e21_V_per_m2": -8.81, "asymmetry": 0.73, "Vzz_axis": "at 24° to its shortest bond (to Al)", "isotope": "197Au", "quadrupole_coupling_size_MHz": 116, "highest_NQR_line_MHz": 63.2}, "Al1": {"Vzz_1e21_V_per_m2": -2.03, "asymmetry": 0.45, "isotope": "27Al", "quadrupole_coupling_size_MHz": 7.18, "highest_NQR_line_MHz": 2.08}, "Al2": {"Vzz_1e21_V_per_m2": -1.93, "asymmetry": 0.1, "isotope": "27Al", "quadrupole_coupling_size_MHz": 6.83, "highest_NQR_line_MHz": 2.04}, "Al3": {"Vzz_1e21_V_per_m2": -2.12, "asymmetry": 0.5, "isotope": "27Al", "quadrupole_coupling_size_MHz": 7.53, "highest_NQR_line_MHz": 2.16}}}, "structure": {"cell": {"a": 13.238, "b": 3.368, "c": 10.653, "beta": 122}, "sites": [["Au", "2a", 0, 0, 0], ["Au", "4i", 0.1491, 0, 0.7836], ["Au", "4i", 0.1753, 0, 0.537], ["Au", "4i", 0.4464, 0, 0.7195], ["Al", "2d", 0, 0.5, 0.5], ["Al", "4i", 0.2053, 0, 0.2446], ["Al", "4i", 0.3532, 0, 0.0228]], "relaxed_in": "r²SCAN", "starting_structure": "a calculated one from the Alexandria database"}, "ground_state": {"method": "r²SCAN", "program": "dft", "energy_above_hull_meV_per_atom": 64, "magnetic_order": "none"}, "notes_on_the_results": {"notes": ["At Au3, a coarser mesh of k-points changes the gradient by 6%.", "By Löwdin's projections in the DFT code, Au1's d orbitals hold 9.58 electrons, and dxy + dx²−y² − (dxz + dyz)/2 − dz² is +0.07, with z along the axis of Vzz; Au2's d orbitals hold 9.59 electrons, and dxy + dx²−y² − (dxz + dyz)/2 − dz² is +0.02, with z along the axis of Vzz; Au3's d orbitals hold 9.63 electrons, and dxy + dx²−y² − (dxz + dyz)/2 − dz² is −0.01, with z along the axis of Vzz. These counts move charge from anions to cations, so they compare only between sites with like neighbours, and to about 0.03 electron. A positive imbalance makes Vzz more positive, but uneven p orbitals, which aren't counted, often outweigh it.", "The gradient at Au1, Au2, Au3 and Au4 is less sure than the known error says. Those of linear gold(I) were 11 to 38% too small, and those of square-planar gold(III) up to 1.9 mm/s off, most of all where the measured one is near zero.", "At Al1, Al2 and Al3, a coarser mesh of k-points may change the gradient by up to a quarter, or by 0.04 × 10²¹ V/m² where it is small.", "Where the asymmetry is near 1, Vzz's sign and axis say little."]}, "run_times": {"this_property": ["r²SCAN single point with electric field gradients (12 atoms, 960 k-points): 3.2 min on 4 vCPUs (Intel Xeon).", "r²SCAN single point with electric field gradients on a coarser k-mesh as a check (12 atoms, 450 k-points): 38 s on 4 vCPUs (Intel Xeon).", "r²SCAN single point (12 atoms, 450 k-points): 15 s on 16 vCPUs (AMD EPYC).", "Together these used 19 vCPU-minutes."]}}